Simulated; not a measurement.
{"step": "CH3CCH* → CH3CC* + H*", "face": "IrSi(011)", "about": "Part of a network of reactions for the thermal atomic layer deposition of IrSi on itself. The slab was cut from the crystal at rev-vdW-DF2's lattice (a = 5.556, b = 3.295, c = 6.265 Å), and is 7.4 Å thick, with its lowest 50% of atoms held and Si outermost. In rev-vdW-DF2 it had the lowest surface energy, by only 1 to 3%, of 38 endings of 9 low-index faces that aren't polar, each in its smallest cell, at chemical potentials midway between those of the film's equilibria with its two neighbouring solids. In rev-vdW-DF2's tests of this slab with Cl, CO and an adatom, a finer k-mesh than the energies' moved an energy of adsorption by up to 0.03 eV (1.6%), and more held layers by 0.07 eV (4.1%), where the percentages are of those energies' mean size.", "method": "Plane-wave PAW DFT in our DFT code. rev-vdW-DF2 made the structures and vibrations, from starts that learned potentials proposed, and r²SCAN+rVV10, optB88-vdW and RPBE are single points on those structures. optB88-vdW is close kin to rev-vdW-DF2, so their agreement shows little, and RPBE has no dispersion, so it binds large fragments too weakly. A star marks what is adsorbed. Each fragment is alone in its cell on a clean face, where a film that grows is crowded and rough. Energies are electronic, with no zero-point energy unless they say so. The slab is Ir48Si48, with its lowest 48 atoms held, in a cell of 1.57 nm² by 25 Å, with a dipole correction. Its k-mesh is 2×2 shifted for structures and 2×2 shifted for energies, which are extrapolated from a Gaussian smearing of 0.2 eV. Each energy had a search for lower electronic states. rev-vdW-DF2's also tested for a magnet, and the other methods have spin only where it found one. Wavenumbers are with the slab held still, so by the reduced mass the stretch of a bond to one of its atoms is too low, by up to about half where that atom is much the lighter. Reactants and products are each at their lowest found, and apart, from runs that aren't among those timed here. Free molecules and solids were relaxed in rev-vdW-DF2 too, in cells and meshes of their own, and each method has one cutoff for them and the slab. Atoms count as bonded within 1.22 times the sum of their covalent radii plus 0.1 Å, and hollows of different stacking aren't told apart.", "search": "The learned potential PET-MAD began 18 scans and 40 guesses with the bonds half made, and refined the lowest, which it also tried at 24 other places. Another learned potential climbed from 32 copies of the lowest tops. DFT tried 3 of the lowest paths, and a lower one may exist. Moves between sites and conformers are taken to be faster than the step. One calculator jumped between all these structures, which is the likely cause of any warning on its trajectory's energy.", "known_errors": ["Against 15 barriers of small molecules on Ru, Rh, Ir and NiAl, derived from measurements (three are those of functionals that match molecular beams, one of them RPBE), the mean absolute error was 0.41 eV (46% of the mean size) in rev-vdW-DF2, 0.50 (55%) in r²SCAN+rVV10, 0.35 (39%) in optB88-vdW and 0.16 (18%) in RPBE. On average rev-vdW-DF2 put the 7 from the gas 0.56 eV (77%) too low, the 5 splittings on the surface 0.29 eV (31%) too low and the 3 recombinations 0.28 eV (22%) too high. In rev-vdW-DF2, 29 differences between them of over 0.2 eV (0.87 on average) were 58% off, and 86% had the right sign. So rev-vdW-DF2 missed our pass mark (0.2 eV and 25%, with differences under 50% off and 85% right in sign). RPBE met it. Trends between faces are barely tested. No measured case had a halogen, a precursor or a large ligand, or was on Mo or a silicide.", "A random 162 steps were searched again on PET-MAD alone, about three times as hard and from another seed. In rev-vdW-DF2 its top was over 0.1 eV lower (about 14% of a typical barrier) in 24, and that much higher in 11. Only 10 of the lower ones were converged saddles that lead to the products, and those were at most 0.5 eV lower.", "As a test of the program alone, VASP made r²SCAN+rVV10 single points on the same structures for 1099 steps of smaller fragments without spin. Its barriers differed from our DFT code's by a mean 0.004 eV (0.6% of their mean size), and by at most 0.03."], "outcome": "The top is a saddle that was converged on DFT's forces, with a negative curvature along its mode. DFT relaxations from its two sides gave the structures before and after it. Those could stop at 0.05 eV/Å, so either may be a shelf and no true minimum.", "top_above_the_reactants_eV": {"rev-vdW-DF2": 1.2, "r²SCAN+rVV10": 1.18, "optB88-vdW": 1.31, "RPBE": 1.29, "range": "0.13 eV, 10% of their mean size (0.13 eV without RPBE)"}, "top_above_the_free_molecule_eV": {"rev-vdW-DF2": -0.95, "r²SCAN+rVV10": -1.37, "optB88-vdW": -0.67, "RPBE": -0.02, "range": "1.35 eV, 179% of their mean size (0.70 eV without RPBE)", "signs": "too near zero to tell"}, "reaction_energy_eV": {"rev-vdW-DF2": 0.47, "r²SCAN+rVV10": 0.38, "optB88-vdW": 0.55, "RPBE": 0.52, "range": "0.17 eV, 35% of their mean size (0.17 eV without RPBE)", "signs": "agree"}, "rates": {"about": "By transition-state theory, at kT/h over the highest in free energy of the top and the two sides, with no tunnelling, diffusion or count of equivalent paths. Where two fragments meet, a constant is per site, and is to be multiplied by both coverages. The adsorbate's atoms vibrate harmonically on a rigid slab, with imaginary modes and those under 50 cm⁻¹ raised to that, which understates the entropy of what is loosely bound.", "°C": [200, 300, 400], "forward": {"rev-vdW-DF2_zero_point_change_to_the_top_eV": -0.14, "rev-vdW-DF2_prefactor_over_the_top_at_300_°C_per_s": "8.2e+12", "log10_rate_constant_per_s": {"rev-vdW-DF2": [1.5, 3.6, 5.0], "r²SCAN+rVV10": [1.8, 3.8, 5.2], "optB88-vdW": [0.4, 2.7, 4.2], "RPBE": [0.7, 2.9, 4.4], "range": [1.4, 1.1, 1.0], "range_without_RPBE": [1.4, 1.1, 1.0]}}, "backward": {"rev-vdW-DF2_zero_point_change_to_the_top_eV": -0.03, "rev-vdW-DF2_prefactor_over_the_top_at_300_°C_per_s": "5.7e+12", "log10_rate_constant_per_s": {"rev-vdW-DF2": [5.3, 6.6, 7.5], "r²SCAN+rVV10": [4.5, 6.0, 7.0], "optB88-vdW": [5.0, 6.3, 7.3], "RPBE": [4.9, 6.3, 7.3], "range": [0.8, 0.6, 0.5], "range_without_RPBE": [0.8, 0.6, 0.5]}}, "from_the_gas": {"about": "Of an ideal gas that is trapped at every collision, and then either leaves or takes this step, on 15 sites a nm².", "collisions_per_site_and_s_at_10_Pa": [13000.0, 12000.0, 11000.0], "log10_chance_per_collision": {"rev-vdW-DF2": [0.0, 0.0, 0.0], "r²SCAN+rVV10": [0.0, 0.0, 0.0], "optB88-vdW": [0.0, 0.0, -0.1], "RPBE": [-4.2, -4.2, -4.3], "range": [4.2, 4.2, 4.3], "range_without_RPBE": [0.0, 0.0, 0.1]}}}, "in_rev-vdW-DF2": {"apart": {"CH3CCH*": "C to 1 Ir and 1 Si (×2)", "CH3CC*": "C to 2 Ir and 1 Si; C to 1 Ir and 1 Si", "H*": "H to 1 Ir"}, "along_the_path": {"before": {"eV_against_the_top_on_the_structures_mesh": -1.09, "parting_C1–H2_Å": 1.1, "bonded": "C to 1 Ir and 1 Si (×2)"}, "top": {"eV_against_the_top_on_the_structures_mesh": 0.0, "parting_C1–H2_Å": 1.46, "bonded": "C to 2 Ir and 1 Si; H to 1 Ir; C to 1 Ir and 1 Si"}, "after": {"eV_against_the_top_on_the_structures_mesh": -0.5, "parting_C1–H2_Å": 2.6, "bonded": "C to 2 Ir and 1 Si; H to 2 Ir; C to 1 Ir and 1 Si"}}, "at_the_top": {"bonds_to_the_slab_Å": {"C1–Si(s)": [1.81], "C1–Ir(s)": [2.22, 2.24], "H2–Ir(s)": [1.68], "C3–Si(s)": [1.87], "C3–Ir(s)": [2.24]}, "own_bonds_Å": {"C1–C3": 1.44, "C3–C4": 1.5, "C4–H5": 1.1, "C4–H6": 1.1, "C4–H7": 1.1}, "bader_charge_e": -1.51, "bader_charges_e": {"C1": -0.97, "H2": 0.04, "C3": -0.69, "C4": 0.05, "H5": 0.02, "H6": 0.02, "H7": 0.03}, "work_function_eV": {"clean": 4.95, "with_it": 4.63}, "d_band_centre_of_the_bonded_atoms_when_clean_eV": -2.11, "largest_move_of_a_slab_atom_Å": 0.6, "wavenumbers_cm-1": "747i 140 153 192 297 383 476 570 591 680 959 996 1103 1286 1351 1418 1422 1813 2921 2982 3013", "structure_Å": "C1 0.00 0.00 0.90; H2 -0.78 1.24 0.82; C3 1.36 0.26 1.31; C4 2.06 -0.37 2.47; H5 1.74 -1.41 2.62; H6 1.85 0.20 3.39; H7 3.15 -0.36 2.31; Ir(s) -0.56 1.24 -0.85; Ir(s) 1.39 -0.79 -0.67; Si(s) -0.94 -1.44 0.33; Si(s) 1.77 1.65 0.12"}}, "notes": ["No barrier was sought between the gas and its adsorbed state."], "run_times": ["a search for a fragment's poses with the learned potential PET-MAD (103 atoms): 500 s on 16 vCPUs (AMD EPYC).", "a search for a step's saddles with the learned potential PET-MAD (103 atoms): 890 s on 16 vCPUs (Intel Xeon).", "rev-vdW-DF2 search for a saddle and its ends in our DFT code, with the learned potential PET-MAD choosing the steps, 2 runs (103 atoms): 968 to 1,344 s each on 16 vCPUs (Intel Xeon).", "rev-vdW-DF2 relaxation of a slab in our DFT code (96 atoms): 55 s on 16 vCPUs (AMD EPYC).", "rev-vdW-DF2 single point on a slab in our DFT code, with a search for lower electronic states, 3 runs (96 to 103 atoms): 29 to 266 s each on 16 vCPUs (AMD EPYC).", "r²SCAN+rVV10 single point on a slab in our DFT code, with a search for lower electronic states, 2 runs (96 to 103 atoms): 116 to 143 s each on 16 vCPUs (AMD EPYC).", "optB88-vdW single point on a slab in our DFT code, with a search for lower electronic states, 2 runs (96 to 103 atoms): 31 to 92 s each on 16 vCPUs (AMD EPYC).", "RPBE single point on a slab in our DFT code, with a search for lower electronic states, 2 runs (96 to 103 atoms): 21 to 31 s each on 16 vCPUs (AMD EPYC).", "searches for saddles and their ends with a learned potential, and not DFT (103 atoms): 19 s on one shared H100.", "rev-vdW-DF2 force constants of an adsorbate by finite differences in our DFT code, 2 runs (103 atoms): 412 to 675 s each on 16 vCPUs (AMD EPYC, Intel Xeon)."]}